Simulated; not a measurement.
{"material": "amorphous In₆₇Al₃₃ oxide", "family": "amorphous oxide semiconductors", "design": {"base": "In", "second": "Al", "second_percent": 33, "third": null, "third_percent": 0, "fourth": null, "fourth_percent": 0}, "nominal_atomic_percent": {"Al": 13.2, "In": 26.8, "O": 60.0}, "method": "One cell of this glass, which learned potentials quenched from the melt and DFT then relaxed. One cell's values scatter about the glass's. Springs kept the hot anions from pairing. So fast a quench leaves more disorder than a real glass has, and the composition may really crystallise or unmix. VASP then calculated the cells in r²SCAN+rVV10 at one k-point, without spin. A cell counts as relaxed if no force is over 0.15 eV/Å. A learned potential proposes how the ions follow a strain or a field, and directions in which it slides are pinned. That can leave one cell's modulus a fifth too high. The moduli are Voigt's averages, an upper bound. Neighbours are counted within 1.32 times the cation's usual distance to its three nearest anions, and their means are over the cations. The mean bond length averages each kind of bond's median. The formation energy is from the elements' crystals and molecules, whose runs had their own cutoff and k-meshes, with no correction. The electrons' responses are plain r²SCAN's. The spectrum is of independent electrons on a finer mesh, with the empty bands raised by HSE06's shift. Tauc's line is fitted where α is 30,000 to 200,000 per cm, and no gap is given where it ends well below the cells' lowest transitions. The index is at 633 nm, from ε∞ in a finite field, with that spectrum's dispersion.", "check_against_measurements": {"summary": "Against measurements on dense films and bulk glasses of oxides and oxynitrides, this method's mean error, and its root-mean-square error in a change, were: density 1% low and 5% (45 cases); Young's modulus 18% low and 21% (29 cases); index 1% high and 3% (34 cases); dielectric constant κ 3% low and 37% (76 cases); Tauc gap 13% low and 23% (31 cases, and 1 with no value). Over amorphous materials of all sorts, they were 1% high and 2% for 50 bond lengths, and 1% high and 13% for 53 coordination numbers. No formation energy or thermal conductivity was compared.", "properties": {"density": {"bar": "met", "least_change_taken_as_resolved": "12%"}, "Young's modulus": {"bar": "missed, with an error in a change of 21% (23% among films), against a bar of 11% and 64% for predicting no change", "least_change_taken_as_resolved": "26%"}, "refractive index": {"bar": "missed, with an error in a change of 4.1% among films, against a bar of 3.5% and 19% for predicting no change", "least_change_taken_as_resolved": "7%"}, "dielectric constant κ": {"bar": "missed, with an error in a change of 37% (45% among films), against a bar of 15% and 90% for predicting no change", "least_change_taken_as_resolved": "57%"}, "mean bond length": {"bar": "missed, with an error in a change of 2.7% among films, against a bar of 2% and 22% for predicting no change", "least_change_taken_as_resolved": "4%"}, "mean coordination number": {"bar": "missed, with an error in a change of 13% (15% among films), against a bar of 10% and 69% for predicting no change", "least_change_taken_as_resolved": "17%"}}}, "atoms_in_the_cell": {"Al": 13, "In": 27, "O": 60}, "density_g_per_cm3": 5.865, "youngs_modulus_gpa": 122.36, "mean_coordination": 5.3, "mean_bond_length_angstrom": 2.05, "formation_energy_ev_per_atom": -2.26, "bulk_modulus_gpa": 101.844, "shear_modulus_gpa": 47.07, "failures": [], "structure_from_the_learned_potential": {"cubic_cell_side_angstrom": 10.792, "positions_angstrom": {"Al": [[0.494, 5.264, 9.576], [8.927, 1.981, 2.899], [1.991, 6.24, 1.09], [3.996, 8.996, 1.021], [4.566, 3.012, 5.882], [2.506, 3.785, 7.675], [8.475, 9.621, 6.823], [4.338, 9.315, 7.533], [7.357, 2.41, 10.76], [4.372, 0.959, 2.298], [8.256, 5.176, 1.604], [6.837, 1.01, 4.886], [5.23, 3.657, 8.875]], "In": [[10.596, 5.344, 3.726], [10.174, 10.577, 4.416], [3.275, 0.278, 4.861], [0.21, 3.101, 1.083], [8.084, 5.451, 9.406], [5.85, 6.223, 7.176], [6.104, 3.334, 2.884], [6.979, 10.217, 2.158], [9.514, 10.588, 10.287], [1.541, 8.191, 3.849], [0.927, 2.978, 5.276], [4.714, 8.265, 4.283], [6.826, 8.795, 9.795], [1.193, 0.027, 1.601], [0.96, 10.028, 7.221], [2.26, 6.639, 6.79], [3.311, 3.522, 0.402], [7.557, 7.082, 4.391], [3.138, 5.036, 4.002], [9.957, 7.785, 1.312], [5.192, 6.134, 0.891], [2.508, 0.888, 9.516], [10.167, 2.281, 8.47], [8.053, 3.669, 6.04], [9.753, 6.455, 6.588], [6.882, 0.956, 8.004], [1.691, 8.385, 9.84]], "O": [[8.551, 2.15, 7.247], [8.208, 0.305, 3.645], [1.488, 9.97, 5.154], [10.379, 1.811, 4.122], [3.063, 2.108, 5.681], [7.827, 5.68, 6.023], [5.071, 10.497, 1.307], [1.576, 4.627, 0.423], [6.033, 2.199, 9.543], [1.864, 1.84, 0.539], [2.747, 10.026, 0.102], [6.555, 8.581, 3.353], [8.966, 6.454, 2.96], [7.39, 1.87, 1.678], [5.399, 0.856, 3.777], [8.528, 1.503, 9.816], [4.841, 3.934, 4.429], [0.181, 9.346, 0.254], [0.463, 6.881, 5.244], [3.493, 5.481, 1.963], [3.391, 8.782, 2.732], [8.37, 9.782, 8.587], [4.788, 4.717, 10.241], [8.605, 6.467, 0.426], [1.889, 5.256, 8.477], [5.524, 8.103, 0.521], [9.901, 5.721, 8.456], [7.686, 4.109, 0.18], [0.047, 9.365, 2.865], [4.598, 2.57, 1.675], [3.057, 7.473, 0.35], [2.29, 4.634, 5.974], [1.381, 3.98, 3.389], [5.601, 10.01, 8.556], [5.997, 2.059, 6.22], [7.629, 2.643, 4.215], [6.99, 7.091, 8.694], [1.1, 2.662, 7.372], [3.026, 7.016, 4.778], [4.342, 4.044, 7.325], [0.894, 6.741, 2.406], [8.667, 8.156, 5.91], [6.692, 4.46, 8.12], [9.392, 3.863, 2.318], [10.413, 3.716, 9.939], [10.056, 4.373, 5.539], [0.587, 6.739, 10.616], [4.099, 7.535, 7.606], [5.665, 6.701, 5.185], [0.42, 0.453, 8.997], [2.886, 10.245, 8.031], [8.153, 9.412, 0.628], [9.939, 10.523, 6.449], [10.112, 1.204, 1.541], [7.214, 10.622, 6.163], [1.044, 8.057, 7.886], [2.741, 0.684, 2.892], [6.586, 5.283, 2.288], [4.428, 9.673, 5.799], [3.316, 2.765, 9.117]]}}, "structure_relaxed_by_dft": {"cubic_cell_side_angstrom": 10.769, "positions_angstrom": {"Al": [[0.498, 5.254, 9.565], [8.904, 1.969, 2.892], [1.994, 6.238, 1.072], [3.994, 8.99, 1.011], [4.562, 3.017, 5.869], [2.497, 3.776, 7.641], [8.458, 9.597, 6.816], [4.336, 9.289, 7.525], [7.314, 2.398, 10.751], [4.363, 0.966, 2.29], [8.235, 5.172, 1.609], [6.823, 1.003, 4.883], [5.209, 3.641, 8.851]], "In": [[10.571, 5.338, 3.721], [10.125, 10.523, 4.413], [3.276, 0.286, 4.855], [0.237, 3.113, 1.132], [8.073, 5.405, 9.385], [5.813, 6.179, 7.165], [6.103, 3.338, 2.88], [6.969, 10.186, 2.147], [9.508, 10.58, 10.284], [1.537, 8.179, 3.837], [0.906, 2.956, 5.259], [4.697, 8.238, 4.27], [6.838, 8.753, 9.773], [1.198, 0.029, 1.602], [0.958, 10.028, 7.202], [2.253, 6.624, 6.767], [3.316, 3.524, 0.394], [7.528, 7.048, 4.369], [3.117, 5.018, 3.97], [9.932, 7.781, 1.302], [5.202, 6.131, 0.877], [2.511, 0.899, 9.493], [10.139, 2.292, 8.471], [8.025, 3.662, 6.039], [9.733, 6.46, 6.58], [6.874, 0.961, 8.007], [1.698, 8.379, 9.797]], "O": [[8.541, 2.137, 7.233], [8.179, 0.295, 3.647], [1.483, 9.956, 5.138], [10.358, 1.78, 4.099], [3.058, 2.106, 5.701], [7.814, 5.677, 6.012], [5.067, 10.484, 1.302], [1.581, 4.63, 0.395], [5.988, 2.183, 9.544], [1.875, 1.855, 0.537], [2.761, 10.021, 0.094], [6.534, 8.556, 3.339], [8.952, 6.448, 2.941], [7.37, 1.844, 1.683], [5.373, 0.859, 3.784], [8.472, 1.487, 9.788], [4.818, 3.919, 4.404], [0.205, 9.334, 0.251], [0.464, 6.87, 5.227], [3.497, 5.467, 1.942], [3.375, 8.781, 2.719], [8.382, 9.72, 8.585], [4.78, 4.724, 10.203], [8.595, 6.443, 0.413], [1.883, 5.245, 8.449], [5.529, 8.101, 0.525], [9.884, 5.696, 8.434], [7.62, 4.099, 0.207], [0.03, 9.333, 2.852], [4.601, 2.575, 1.668], [3.066, 7.468, 0.339], [2.271, 4.613, 5.94], [1.357, 3.942, 3.341], [5.602, 9.982, 8.548], [5.99, 2.069, 6.218], [7.613, 2.632, 4.211], [6.955, 7.039, 8.684], [1.09, 2.65, 7.361], [3.016, 6.995, 4.759], [4.341, 4.084, 7.292], [0.906, 6.719, 2.399], [8.659, 8.155, 5.866], [6.695, 4.404, 8.093], [9.35, 3.851, 2.323], [10.364, 3.719, 9.955], [10.034, 4.352, 5.522], [0.592, 6.74, 10.586], [4.079, 7.513, 7.607], [5.64, 6.675, 5.181], [0.425, 0.464, 8.987], [2.884, 10.225, 8.015], [8.168, 9.371, 0.644], [9.912, 10.514, 6.447], [10.089, 1.202, 1.521], [7.192, 10.599, 6.168], [1.03, 8.045, 7.849], [2.73, 0.708, 2.89], [6.576, 5.301, 2.319], [4.412, 9.641, 5.791], [3.325, 2.775, 9.066]]}}, "run_times": ["melt and quench on the learned potential PET-MAD-S 1.6 (with VASP's single points, to correct its pressure), 6 runs (100 atoms): 2,156 to 4,961 s each on 16 vCPUs (AMD EPYC, Intel Xeon).", "r²SCAN+rVV10 relaxation in VASP, 6 runs (100 atoms): 481 to 3,356 s each on 16 vCPUs (AMD EPYC).", "r²SCAN response to a field in VASP, 4 runs (100 atoms): 1,282 to 1,929 s each on 16 vCPUs (AMD EPYC).", "r²SCAN+rVV10 force constants in VASP, 4 runs (100 atoms): 610 to 1,053 s each on 16 vCPUs (AMD EPYC).", "r²SCAN+rVV10 elastic constants in VASP, 6 runs (100 atoms): 1,177 to 1,981 s each on 16 vCPUs (AMD EPYC, Intel Xeon).", "HSE06 levels in VASP, 4 runs (100 atoms): 142 to 328 s each on 16 vCPUs (AMD EPYC, Intel Xeon).", "r²SCAN optical spectrum in VASP, 4 runs (100 atoms): 1,002 to 1,606 s each on 16 vCPUs (AMD EPYC, Intel Xeon)."]}